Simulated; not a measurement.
{"formula": "Mg3MoO6", "space_group": "R-3", "property": "band gap under pressure", "method": {"name": "r²SCAN, from cells of slightly less and more volume with the shape and atoms relaxed, at 0 K", "program": "dft", "known_error": "In our tests of r²SCAN on nine mostly stiff crystals without moments, the gap's dE/d ln V was on average 1.0 eV from the measured one and its dE/dP 7 meV per GPa, though a soft crystal's error per GPa can be many times that."}, "notes": ["The remaining notes are on the crystal's structure and ground state.", "The gap in r²SCAN is typically 20 to 30% too narrow, by our tests."], "caution": "The crystal's structure or ground state is in some doubt; see the notes after the results.", "structure": {"cell": {"a": 8.607, "c": 10.115}, "sites": [["Mg", "18f", 0.0429, 0.2701, 0.2063], ["Mo", "3a", 0, 0, 0], ["Mo", "3b", 0, 0, 0.5], ["O", "18f", 0.0214, 0.1865, 0.8861], ["O", "18f", 0.0241, 0.1975, 0.3971]], "relaxed_in": "r²SCAN", "starting_structure": "a calculated one from the Alexandria database"}, "values": {"gap_slope_with_pressure_meV_per_GPa": 12.4, "gap_slope_with_log_volume_eV": -1.81, "least_direct_gap_slope_with_log_volume_eV": -2.07, "hydrostatic_bulk_modulus_GPa": 145}, "ground_state": {"method": "r²SCAN", "program": "dft", "energy_above_hull_meV_per_atom": 61, "band_gap_eV": 2.81, "magnetic_order": "none"}, "notes_on_the_results": {"notes": ["With 2% less and more volume (steps of 0.02 in ln V), and the shape and atoms relaxed, the pressure changes by +3.04 and −2.77 GPa, which is a bulk modulus of 145 GPa. Each 1% of volume changes a by 0.30% and c by 0.41%.", "The r²SCAN gap changes by +37 meV when squeezed and by −35 meV when stretched, so dE/d ln V is −1.81 eV and dE/dP is 12.4 meV per GPa.", "The least direct gap changes by +42 meV when squeezed and by −41 meV when stretched, so its dE/d ln V is −2.07 eV and its dE/dP is 14.3 meV per GPa.", "The remaining notes are on the crystal's structure and ground state.", "Another structure of this formula, one from Alexandria in space group R3, lies 17 meV per atom below the crystal."]}, "run_times": {"this_property": ["r²SCAN relaxation in a fixed cell, 5 runs (20 atoms, 196 k-points): from 9 s (2 steps) to 15 s (4 steps) on 16 vCPUs (AMD EPYC), summing to 65 s.", "r²SCAN single point with band energies, 3 runs (20 atoms, 54 k-points, bands at 36 k-points): 13 to 14 s each on 4 vCPUs (AMD EPYC), summing to 40 s.", "Together these used 20 vCPU-minutes."]}}